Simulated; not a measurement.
{"material": "3 layers of GaSe, stacked as AbbA BccB CaaC", "series": ["3 layers of GaSe: the stacking changes", "GaSe in rhombohedral (ABC) stacking: the number of layers changes"], "method": "Plane-wave PAW DFT in VASP, with static nuclei and a dipole correction, for a free-standing stack. It's relaxed in r²SCAN+rVV10 at 480 eV and 12×12 k-points, and again in each of rev-vdW-DF2, optB86b-vdW and LDA, on that method's own lattice. The lattice is the lone layer's. HSE06-D3(BJ) gives single points on the r²SCAN+rVV10 structures, at 350 eV and 6×6 k-points. Levels are generalised Kohn–Sham ones, on the mesh and the lines of symmetry, or for HSE06 on its mesh and at the main method's edges and valleys. Spin–orbit coupling is left out unless it's named, and starts with spin were tried in r²SCAN+rVV10. Each layer's type of structure is assumed, and it may never have been made in that form. The stacking is chosen, and keeps its threefold symmetry. It needn't be the lowest. The FFT grids are set by hand, so that compared runs share them, and VASP warns wherever one is under its accurate size.", "definitions": "A stacking's letters are its planes' sites from the bottom, with capitals for the anions and a space between layers. Two layers are parallel if the sites run the same way from the first plane of each to its second. The binding energy is against the layers alone on the same lattice, per area of one interface, and a spacing is between the facing planes of atoms. The potential's step is the electrostatic potential in the vacuum above less that below, and so is positive where the dipole points up. An electron's vacuum level is that much higher below than above. The polarisation is the dipole per area, which is ε₀ times the step. The moved electrons are those that cross the middle of a gap as the layers are put together.", "known_errors": ["Against measurements, r²SCAN+rVV10's mean absolute error, as a share of their mean, is 16% for the steps of BN's and four dichalcogenides' parallel stacks of 2 to 6 layers (chiefly Wang et al., arXiv:2108.07659, and Cao et al., arXiv:2407.20303; 14 values, mostly too low; 18% in changes between like cases, with 13 of 16 the right way; mark met); 0.3% for hexagonal layers' lattice constants, against their bulk crystals' (11 values, mostly too high; 2.2% in changes between like cases, with 53 of 53 the right way; mark met); 1.6% for the distances between layers' middles, against their bulk crystals' (13 values, mostly too high; 3.4% in changes between like cases, with 67 of 67 the right way; mark met). The marks are our own, and were set beforehand.", "r²SCAN+rVV10's steps are 10% off measured ones in bilayers and 20% in thicker stacks, for BN and dichalcogenides. It puts MoS₂'s above those of WS₂, MoSe₂ and WSe₂, where the one study of all four puts it lowest.", "The LDA has no long-range dispersion. Its binding energies in an early sample of bilayers differ from r²SCAN+rVV10's by 34% (144 cases, mostly below, and 50% at worst).", "Band edges and gaps weren't checked against measurements. These methods' gaps, HSE06's included, are usually under a free layer's quasiparticle gap."], "layers": [{"layer": "GaSe", "structure": "of GaSe's type", "r²SCAN+rVV10": {"own_lattice_constant_A": 3.751, "strain_percent": 0.0, "size_of_its_own_step_V": 0.0}}], "each_layer_against_the_one_below": ["parallel", "parallel"], "lattice_constant_A": {"r²SCAN+rVV10": 3.751, "rev-vdW-DF2": 3.783, "optB86b-vdW": 3.773, "LDA": 3.706}, "binding_energy_meV_per_A2": {"r²SCAN+rVV10": 14.96, "LDA": 8.89}, "spacings_from_the_bottom_A": {"r²SCAN+rVV10": [3.309, 3.309], "rev-vdW-DF2": [3.217, 3.217], "optB86b-vdW": [3.217, 3.217], "LDA": [3.097, 3.097]}, "potential's_step_mV": {"r²SCAN+rVV10": -34.7, "rev-vdW-DF2": -48.3, "optB86b-vdW": -47.2, "LDA": -60.9, "HSE06-D3(BJ)": -30.6}, "methods_agree_on_its_sign": "yes", "polarisation_pC_per_m": {"r²SCAN+rVV10": -0.307, "rev-vdW-DF2": -0.428, "optB86b-vdW": -0.418, "LDA": -0.539, "HSE06-D3(BJ)": -0.271}, "rise_of_the_mean_potential_at_the_atoms_from_each_layer_to_the_next_mV": {"r²SCAN+rVV10": [-11.0, -24.4], "rev-vdW-DF2": [-14.2, -34.8], "rev-vdW-DF2 with spin–orbit coupling": [-14.1, -34.9], "optB86b-vdW": [-14.2, -33.5], "LDA": [-22.0, -40.4], "HSE06": [-7.8, -23.1]}, "electrons_moved_up_across_each_gap_1e12_per_cm2": {"r²SCAN+rVV10": [0.6, 0.7]}, "gap_eV": {"r²SCAN+rVV10": 1.827, "rev-vdW-DF2": 1.147, "rev-vdW-DF2 with spin–orbit coupling": 1.128, "optB86b-vdW": 1.234, "LDA": 1.321, "HSE06": 2.242}, "valence_and_conduction_edges_against_the_vacuum_above_eV": {"r²SCAN+rVV10": [-5.591, -3.764], "rev-vdW-DF2": [-5.535, -4.388], "rev-vdW-DF2 with spin–orbit coupling": [-5.511, -4.384], "optB86b-vdW": [-5.504, -4.27], "LDA": [-5.449, -4.128], "HSE06": [-5.828, -3.586]}, "their_places": {"r²SCAN+rVV10": ["0.11 of the way from Γ to K, with 24%, 50% and 26% on the layers from the bottom", "Γ, with 31%, 41% and 28% on the layers from the bottom"], "rev-vdW-DF2 with spin–orbit coupling": ["0.11 of the way from Γ to K, with 24%, 48% and 28% on the layers from the bottom", "Γ, with 32%, 38% and 30% on the layers from the bottom"], "HSE06": ["0.12 of the way from Γ to M, with 24%, 51% and 26% on the layers from the bottom", "Γ, with 31%, 41% and 28% on the layers from the bottom"]}, "r²SCAN+rVV10_structure": {"cell_A": [[3.2484, -1.8754, 0.0], [3.2484, 1.8754, 0.0], [0.0, 0.0, 35.0]], "fractional_positions": {"Se": "0.0000 0.0000 0.2016; 0.0000 0.0000 0.3375; 0.3333 0.3333 0.4320; 0.3333 0.3333 0.5680; 0.6667 0.6667 0.6625; 0.6667 0.6667 0.7984", "Ga": "0.3333 0.3333 0.2348; 0.3333 0.3333 0.3043; 0.6667 0.6667 0.4652; 0.6667 0.6667 0.5347; 0.0000 0.0000 0.6957; 0.0000 0.0000 0.7652"}}, "run_times": ["r²SCAN+rVV10 relaxation in VASP, 3 runs (4 atoms): 202 to 407 s each on 8 vCPUs (AMD EPYC).", "r²SCAN+rVV10 relaxation in VASP, 2 runs (12 atoms): 721 to 2,135 s each on 16 vCPUs (AMD EPYC).", "r²SCAN+rVV10 single point and bands in VASP (12 atoms): 523 s on 32 vCPUs (Intel Xeon).", "rev-vdW-DF2 relaxation in VASP, 2 runs (4 atoms): 92 to 240 s each on 8 vCPUs (AMD EPYC, Intel Xeon).", "rev-vdW-DF2 relaxation in VASP (12 atoms): 429 s on 16 vCPUs (AMD EPYC).", "rev-vdW-DF2 single point and bands in VASP (12 atoms): 450 s on 16 vCPUs (AMD EPYC).", "rev-vdW-DF2 single point and bands with spin–orbit coupling in VASP (12 atoms): 1,220 s on 32 vCPUs (AMD EPYC).", "optB86b-vdW relaxation in VASP, 2 runs (4 atoms): 97 to 213 s each on 8 vCPUs (AMD EPYC).", "optB86b-vdW relaxation in VASP (12 atoms): 551 s on 16 vCPUs (AMD EPYC).", "optB86b-vdW single point and bands in VASP (12 atoms): 506 s on 16 vCPUs (AMD EPYC).", "LDA relaxation in VASP, 2 runs (4 atoms): 68 to 106 s each on 8 vCPUs (AMD EPYC).", "LDA relaxation in VASP (12 atoms): 391 s on 16 vCPUs (AMD EPYC).", "LDA single point and bands in VASP (12 atoms): 327 s on 16 vCPUs (AMD EPYC).", "r²SCAN+rVV10 single points with spin in VASP (12 atoms): 1,831 s on 16 vCPUs (AMD EPYC).", "r²SCAN+rVV10 single points of the layers, together and alone, in VASP (12 atoms): 938 s on 16 vCPUs (AMD EPYC).", "HSE06-D3(BJ) single point in VASP (12 atoms): 1,079 s on 32 vCPUs (AMD EPYC)."]}